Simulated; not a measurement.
{"molecule": "Co(SiH3)", "what": "The cross section and rate for the ionisation of (silyl)cobalt by electrons, with its polarisability, in the gas", "formula": "H3CoSi", "ligands": {"SiH3": "silyl"}, "about": "Each species is calculated as one molecule in vacuum, in its lowest form found. Molecules are chosen to fill series, and some have never been made.", "series": ["The ions of M(SiH3), in the gas", "The ions of CoX, in the gas", "The ions of Co(SiH3)(CO)ₙ, in the gas"], "method": {"structure": "The lowest form found of the neutral, a triplet, from starts that the learned potential OrbMol-v2 proposed. It was relaxed in ωB97X-D3(BJ), in PySCF.", "cross_section": "The binary-encounter-Bethe (BEB) model of Kim and Rudd (Phys. Rev. A 50, 3954), a formula with no fitted constant, on the binding and kinetic energies of Hartree–Fock orbitals from PySCF 2.15.1. Those are in def2-TZVP. The highest level is moved to ωB97M-V's vertical ionisation energy, as is any that lies above that, and the others keep Hartree–Fock's energies, which are often too deep. The rates depend strongly on those levels, so they're rougher than the peak. It's the total over all the ions that a collision gives, but leaves out excitation followed by autoionisation. Orbitals of like energies are listed together. Atoms beyond Ne have that basis uncontracted, and SBKJC core potentials, after Huo and Kim (Chem. Phys. Lett. 319, 576). Ionisation from those cores is left out.", "on_G₀W₀'s_levels": "The same sum, on ωB97X-D3(BJ)'s orbitals in that basis, with their binding energies from PySCF's G₀W₀ (density-fitted, by analytic continuation), and with no level moved. Each estimates a band of the photoelectron spectrum, without spin–orbit coupling, though beyond about 20 eV a real band often breaks up into satellites. Levels that DFT puts deeper than 40 eV only keep DFT's energies, and are marked so. A level's make-up is Löwdin's, in the free atoms' orbitals. Each spin has levels of its own, which only roughly stand for the ion's multiplets.", "dipole_and_polarisability": "ωB97M-V without its VV10 term, in PySCF, with all electrons in x2c-TZVPPall and diffuse functions. The polarisability is the electronic part alone, from the dipole in small static fields."}, "checks_against_measurements": ["On 1 measured peak cross section of a transition metal's compound, BEB on Hartree–Fock's levels is off by 0.30 Å² (2.0%), but that is too few to judge. BEB on G₀W₀'s levels is off by 9.7%.", "The rates, and the cross sections away from the peak, aren't checked.", "On 23 measured first photoelectron bands of transition metals' compounds (mostly closed shells), G₀W₀ is off by a mean of 0.25 eV (2.6%) and at most 0.7 eV, which passes the limit of 5% that was set beforehand. Their deeper levels aren't checked.", "On 16 measured polarisabilities (of hydrides, halides, three metallocenes and OsO4), ωB97M-V is off by a mean of 0.31 Å³ (3.6%), which passes the limit of 6% that was set beforehand, as do its trends. It had no case like this one, so this counts as unchecked."], "doubts": ["Some of these results are doubtful; see the notes after them."], "vertical_ionisation_energy_eV": {"ωB97M-V": 7.9, "PBE0-D3(BJ)": 7.75, "r²SCAN-D4": 7.92, "B2GP-PLYP-D3(BJ)": 8.1, "CCSD(T)": 7.81}, "Hartree–Fock_orbitals_[binding_eV,kinetic_eV,electrons]": [[6.7, 13.3, 1, "moved to the ionisation energy"], [9.8, 15.6, 1], [11.0, 16.6, 1], [12.7, 15.7, 4], [16.0, 207.3, 2], [18.7, 35.1, 1], [19.0, 221.9, 2], [19.3, 9.0, 1], [20.3, 225.7, 2], [20.4, 196.1, 1], [78.1, 114.1, 3], [88.0, 116.4, 3], [122.2, 60.2, 1], [130.5, 61.0, 1]], "BEB_cross_section_Å²": {"8 eV": 0.0183, "10 eV": 0.416, "12 eV": 1.03, "15 eV": 2.36, "20 eV": 4.29, "30 eV": 6.66, "50 eV": 8.01, "70 eV": 8.0, "100 eV": 7.49, "200 eV": 5.8, "500 eV": 3.47, "1000 eV": 2.15}, "its_peak": {"eV": 58, "Å²": 8.08}, "BEB_rate_coefficient_for_Maxwellian_electrons_m³_per_s": {"kT = 2 eV": {"value": 5.6e-16, "with_the_methods'_highest_and_lowest_ionisation_energies": [5.1e-16, 6e-16]}, "kT = 3 eV": {"value": 3.4e-15, "with_the_methods'_highest_and_lowest_ionisation_energies": [3.2e-15, 3.5e-15]}, "kT = 5 eV": {"value": 1.7e-14, "with_the_methods'_highest_and_lowest_ionisation_energies": [1.7e-14, 1.8e-14]}, "kT = 10 eV": {"value": 7.2e-14, "with_the_methods'_highest_and_lowest_ionisation_energies": [7e-14, 7.3e-14]}}, "on_G₀W₀'s_levels": {"G₀W₀_levels_[binding_eV,kinetic_eV,electrons,make-up]": [[7.5, 98.8, 1, "45% Co 3d, 37% Co 4s"], [8.3, 196.8, 2, "98% Co 3d"], [8.5, 49.1, 1, "38% Si 3p, 37% Co 4s"], [9.2, 85.4, 1, "43% Co 3d, 38% Si 3p"], [9.8, 200.4, 2, "96% Co 3d"], [10.1, 158.3, 1, "78% Co 3d"], [10.7, 178.0, 2, "82% Co 3d"], [11.8, 15.8, 2, "57% H 1s, 39% Si 3p"], [11.8, 53.9, 2, "44% H 1s, 32% Si 3p"], [17.0, 9.7, 2, "52% Si 3s, 42% H 1s"], [65.9, 113.3, 3, "100% Co 3p", "DFT's"], [69.0, 114.4, 3, "100% Co 3p", "DFT's"], [104.0, 59.7, 1, "99% Co 3s", "DFT's"], [106.9, 60.1, 1, "99% Co 3s", "DFT's"]], "BEB_cross_section_Å²": {"8 eV": 0.026, "10 eV": 0.375, "12 eV": 0.992, "15 eV": 2.38, "20 eV": 4.37, "30 eV": 6.91, "50 eV": 8.77, "70 eV": 9.16, "100 eV": 9.02, "200 eV": 7.56, "500 eV": 4.8, "1000 eV": 3.03}, "its_peak": {"eV": 76, "Å²": 9.18}, "BEB_rate_coefficient_for_Maxwellian_electrons_m³_per_s": {"kT = 2 eV": 5.4e-16, "kT = 3 eV": 3.3e-15, "kT = 5 eV": 1.7e-14, "kT = 10 eV": 7.5e-14}, "agreement": "Its first level, at 7.51 eV, is 5% below ωB97M-V's vertical ionisation energy. Its peak is 14% above that on Hartree–Fock's levels, and its rate at kT = 3 eV is 1% below theirs."}, "in_ωB97M-V": {"dipole_moment_D": 3.33, "mean_polarisability_Å³": 10.9}, "atoms_in_ωB97X-D3(BJ)_Å": "Co 0.000 0.000 0.000; Si -0.811 1.340 -1.731; H -0.733 2.791 -1.402; H -0.046 1.148 -2.996; H -2.238 1.049 -2.047", "notes_on_the_results": {"doubts": ["Hartree–Fock settled in another electronic state than DFT's, so the sum on its levels is rougher than usual."]}, "run_times": ["ωB97X-D3(BJ) relaxations of a neutral species, with its vibrations, and its single points in four functionals and with spin–orbit coupling, and its ions at that structure, its Hartree–Fock orbitals and its dipole in small fields, in PySCF (5 atoms): 761 s on 4 vCPUs (AMD EPYC).", "ωB97X-D3(BJ) single points of a neutral and its cation, with the neutral's Hartree–Fock orbitals and G0W0 levels, in PySCF (5 atoms): 55 s on 4 vCPUs (AMD EPYC)."]}